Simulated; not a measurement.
{"material": "amorphous Si₆₈Al₁₈P₁₄ oxide", "family": "silicate glasses and oxynitrides", "design": {"base": "Si", "second": "P", "second_percent": 14, "third": "Al", "third_percent": 18, "fourth": null, "fourth_percent": 0, "nitrogen": 0}, "nominal_atomic_percent": {"Al": 6.04, "O": 66.44, "P": 4.7, "Si": 22.82}, "method": "One cell of this glass, which learned potentials quenched from the melt and DFT then relaxed. One cell's values scatter about the glass's. Springs kept the hot anions from pairing. So fast a quench leaves more disorder than a real glass has, and the composition may really crystallise or unmix. VASP then calculated the cells in r²SCAN+rVV10 at one k-point, without spin. A cell counts as relaxed if no force is over 0.15 eV/Å. A learned potential proposes how the ions follow a strain or a field, and directions in which it slides are pinned. That can leave one cell's modulus a fifth too high. The moduli are Voigt's averages, an upper bound. Neighbours are counted within 1.32 times the cation's usual distance to its three nearest anions, and their means are over the cations. The mean bond length averages each kind of bond's median. The formation energy is from the elements' crystals and molecules, whose runs had their own cutoff and k-meshes, with no correction. The electrons' responses are plain r²SCAN's. The spectrum is of independent electrons on a finer mesh, with the empty bands raised by HSE06's shift. Tauc's line is fitted where α is 30,000 to 200,000 per cm, and no gap is given where it ends well below the cells' lowest transitions. The index is at 633 nm, from ε∞ in a finite field, with that spectrum's dispersion.", "check_against_measurements": {"summary": "Against measurements on dense films and bulk glasses of oxides and oxynitrides, this method's mean error, and its root-mean-square error in a change, were: density 1% low and 5% (45 cases); Young's modulus 18% low and 21% (29 cases); index 1% high and 3% (34 cases); dielectric constant κ 3% low and 37% (76 cases); Tauc gap 13% low and 23% (31 cases, and 1 with no value). Over amorphous materials of all sorts, they were 1% high and 2% for 50 bond lengths, and 1% high and 13% for 53 coordination numbers. No formation energy or thermal conductivity was compared.", "properties": {"density": {"bar": "met", "least_change_taken_as_resolved": "12%"}, "Young's modulus": {"bar": "missed, with an error in a change of 21% (23% among films), against a bar of 11% and 64% for predicting no change", "least_change_taken_as_resolved": "26%"}, "refractive index": {"bar": "missed, with an error in a change of 4.1% among films, against a bar of 3.5% and 19% for predicting no change", "least_change_taken_as_resolved": "7%"}, "dielectric constant κ": {"bar": "missed, with an error in a change of 37% (45% among films), against a bar of 15% and 90% for predicting no change", "least_change_taken_as_resolved": "57%"}, "Tauc gap": {"bar": "missed, with an error in a change of 23%, against a bar of 9% and 39% for predicting no change", "least_change_taken_as_resolved": "26%"}, "mean bond length": {"bar": "missed, with an error in a change of 2.7% among films, against a bar of 2% and 22% for predicting no change", "least_change_taken_as_resolved": "4%"}, "mean coordination number": {"bar": "missed, with an error in a change of 13% (15% among films), against a bar of 10% and 69% for predicting no change", "least_change_taken_as_resolved": "17%"}}}, "atoms_in_the_cell": {"Al": 6, "O": 65, "P": 4, "Si": 23}, "density_g_per_cm3": 2.417, "youngs_modulus_gpa": 67.364, "mean_coordination": 4.061, "mean_bond_length_angstrom": 1.642, "formation_energy_ev_per_atom": -2.886, "bulk_modulus_gpa": 47.735, "shear_modulus_gpa": 26.631, "failures": [], "structure_from_the_learned_potential": {"cubic_cell_side_angstrom": 11.073, "positions_angstrom": {"Al": [[6.161, 9.029, 2.011], [4.494, 4.347, 7.587], [10.209, 1.941, 0.957], [2.677, 3.727, 5.495], [7.302, 7.349, 4.709], [1.055, 7.281, 1.343]], "O": [[3.813, 0.202, 3.465], [1.392, 7.424, 4.609], [10.34, 9.062, 9.974], [8.586, 1.517, 1.427], [10.821, 3.039, 2.706], [1.575, 3.407, 0.468], [8.466, 10.843, 5.548], [10.906, 9.669, 4.725], [4.722, 3.885, 5.891], [8.004, 8.368, 10.32], [10.114, 1.626, 10.276], [6.243, 6.464, 9.819], [7.263, 10.267, 1.554], [10.987, 8.164, 6.835], [5.693, 8.567, 8.276], [7.341, 3.705, 10.712], [1.122, 7.498, 9.023], [0.655, 1.102, 1.242], [5.473, 1.858, 10.396], [0.883, 3.587, 4.971], [4.358, 9.306, 2.13], [1.372, 0.546, 7.133], [5.024, 2.545, 3.685], [5.908, 10.359, 5.69], [6.464, 1.778, 5.855], [8.149, 4.122, 2.123], [8.378, 5.994, 0.247], [2.963, 2.05, 5.151], [3.206, 1.186, 0.464], [8.463, 10.722, 9.787], [9.678, 6.656, 8.101], [0.518, 5.914, 0.467], [4.457, 6.019, 7.93], [10.005, 3.862, 0.32], [11.058, 8.05, 2.519], [2.39, 6.68, 2.454], [5.688, 3.595, 8.543], [0.55, 5.372, 3.369], [0.812, 5.572, 7.125], [4.68, 10.494, 10.089], [5.862, 7.524, 5.739], [10.638, 1.113, 5.362], [3.932, 9.047, 4.586], [0.208, 2.9, 7.364], [7.733, 1.932, 8.904], [3.492, 10.005, 7.785], [6.391, 7.593, 1.118], [7.037, 0.717, 3.6], [7.821, 6.204, 3.593], [6.503, 8.727, 3.751], [8.71, 9.077, 8.019], [9.859, 0.777, 7.829], [9.602, 4.372, 4.398], [2.661, 3.892, 7.345], [2.001, 9.59, 3.185], [1.493, 8.571, 0.303], [0.754, 4.422, 9.391], [8.61, 7.756, 5.718], [7.057, 3.946, 4.574], [3.169, 1.225, 8.966], [2.623, 2.408, 2.593], [3.896, 7.969, 9.661], [9.438, 10.963, 3.137], [2.793, 5.314, 4.597], [1.479, 10.226, 9.343]], "P": [[11.008, 3.951, 3.86], [1.86, 6.174, 3.783], [8.898, 9.294, 9.534], [3.511, 9.789, 3.283]], "Si": [[4.153, 0.961, 10.262], [0.935, 8.838, 9.937], [8.142, 4.659, 3.635], [5.821, 3.031, 5.02], [7.0, 0.392, 5.188], [9.374, 7.917, 7.059], [9.085, 1.108, 9.219], [5.494, 8.927, 5.092], [11.06, 1.359, 6.914], [8.051, 0.339, 2.356], [0.682, 8.708, 3.772], [8.434, 4.413, 0.567], [7.219, 7.058, 10.96], [9.861, 10.926, 4.682], [0.237, 6.897, 7.829], [1.971, 1.982, 1.169], [5.092, 7.11, 8.877], [3.582, 1.806, 3.717], [6.552, 2.796, 9.616], [0.476, 4.446, 10.985], [4.43, 9.362, 8.962], [1.098, 4.143, 7.858], [2.349, 11.067, 8.265]]}}, "structure_relaxed_by_dft": {"cubic_cell_side_angstrom": 11.065, "positions_angstrom": {"Al": [[6.147, 9.02, 2.003], [4.486, 4.339, 7.579], [10.21, 1.946, 0.981], [2.682, 3.723, 5.488], [7.301, 7.355, 4.697], [1.058, 7.278, 1.338]], "O": [[3.802, 0.195, 3.459], [1.378, 7.411, 4.605], [10.326, 9.051, 9.982], [8.58, 1.526, 1.439], [10.814, 3.039, 2.689], [1.566, 3.379, 0.453], [8.46, 10.833, 5.556], [10.903, 9.666, 4.723], [4.711, 3.88, 5.882], [7.994, 8.37, 10.311], [10.118, 1.643, 10.284], [6.252, 6.458, 9.8], [7.246, 10.261, 1.546], [10.98, 8.186, 6.836], [5.693, 8.557, 8.257], [7.334, 3.704, 10.71], [1.112, 7.491, 9.022], [0.651, 1.079, 1.261], [5.471, 1.857, 10.386], [0.889, 3.57, 4.955], [4.352, 9.298, 2.125], [1.373, 0.549, 7.115], [5.025, 2.533, 3.681], [5.895, 10.344, 5.692], [6.455, 1.774, 5.862], [8.149, 4.123, 2.126], [8.382, 5.996, 0.246], [2.964, 2.042, 5.15], [3.208, 1.169, 0.466], [8.472, 10.724, 9.801], [9.661, 6.658, 8.075], [0.538, 5.901, 0.475], [4.455, 6.012, 7.914], [9.998, 3.867, 0.322], [11.043, 8.038, 2.51], [2.383, 6.67, 2.455], [5.684, 3.593, 8.535], [0.542, 5.361, 3.369], [0.808, 5.578, 7.107], [4.683, 10.479, 10.079], [5.856, 7.501, 5.725], [10.618, 1.124, 5.35], [3.924, 9.036, 4.578], [0.205, 2.905, 7.349], [7.737, 1.937, 8.9], [3.485, 9.99, 7.774], [6.382, 7.58, 1.119], [7.03, 0.71, 3.606], [7.843, 6.202, 3.603], [6.488, 8.722, 3.743], [8.708, 9.09, 8.026], [9.865, 0.774, 7.836], [9.602, 4.34, 4.402], [2.658, 3.895, 7.338], [2.003, 9.571, 3.175], [1.495, 8.573, 0.309], [0.746, 4.429, 9.377], [8.594, 7.803, 5.708], [7.056, 3.938, 4.575], [3.169, 1.223, 8.958], [2.625, 2.407, 2.587], [3.896, 7.955, 9.656], [9.419, 10.94, 3.135], [2.78, 5.306, 4.59], [1.465, 10.22, 9.324]], "P": [[11.004, 3.94, 3.851], [1.848, 6.166, 3.781], [8.892, 9.296, 9.54], [3.507, 9.779, 3.277]], "Si": [[4.154, 0.953, 10.254], [0.928, 8.836, 9.934], [8.144, 4.653, 3.64], [5.818, 3.025, 5.018], [6.991, 0.386, 5.196], [9.364, 7.938, 7.05], [9.091, 1.118, 9.225], [5.483, 8.912, 5.093], [11.05, 1.36, 6.903], [8.037, 0.337, 2.352], [0.675, 8.702, 3.764], [8.431, 4.413, 0.569], [7.217, 7.056, 10.951], [9.849, 10.915, 4.679], [0.233, 6.903, 7.816], [1.968, 1.96, 1.169], [5.093, 7.1, 8.864], [3.579, 1.798, 3.712], [6.551, 2.797, 9.609], [0.478, 4.438, 10.973], [4.429, 9.35, 8.949], [1.092, 4.15, 7.845], [2.345, 11.06, 8.252]]}}, "run_times": ["melt and quench on the learned potential PET-MAD-S 1.6 (with VASP's single points, to correct its pressure), 6 runs (98 to 104 atoms): 2,815 to 5,354 s each on 4 vCPUs (AMD EPYC, Intel Xeon).", "r²SCAN+rVV10 relaxation in VASP, 6 runs (98 to 104 atoms): 199 to 498 s each on 16 vCPUs (AMD EPYC, Intel Xeon).", "r²SCAN response to a field in VASP, 4 runs (98 to 104 atoms): 807 to 1,874 s each on 16 vCPUs (AMD EPYC, Intel Xeon).", "r²SCAN response to a field in VASP (again, by damped steps, as the Born charges had missed their sum rule), 4 runs (98 to 104 atoms): 1,367 to 2,375 s each on 16 vCPUs (AMD EPYC).", "r²SCAN+rVV10 force constants in VASP, 4 runs (98 to 104 atoms): 586 to 786 s each on 16 vCPUs (AMD EPYC).", "r²SCAN+rVV10 elastic constants in VASP, 6 runs (98 to 104 atoms): 750 to 1,299 s each on 16 vCPUs (AMD EPYC, Intel Xeon).", "HSE06 levels in VASP, 4 runs (98 to 104 atoms): 154 to 225 s each on 16 vCPUs (AMD EPYC, Intel Xeon).", "r²SCAN optical spectrum in VASP, 4 runs (98 to 104 atoms): 403 to 914 s each on 16 vCPUs (AMD EPYC, Intel Xeon)."]}